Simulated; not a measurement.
{"formula": "YCr2MoO6", "space_group": "R3", "property": "spontaneous polarisation and its reversal", "method": {"name": "r²SCAN+U (U = 1 eV on Cr and 2.7 eV on Mo), by the Berry phase along a path from a relaxed non-polar structure, at 0 K", "program": "Our DFT code, with our own scripts for that structure, the path, the branch and the barrier", "known_error": "In our tests on 22 ferroelectric phases, the polarisation at 0 K was typically 28% from the one measured at finite temperature and usually too high, by half or more in all five with barriers under 5 meV per atom. At worst it was 6.6 times the measured one in SrBi₂Ta₂O₉ and 3.5 times in Sn₂P₂S₆, or 1.9 and 2.3 times other published values, which we took up only after seeing those misses. No measurement tests the barrier or the field."}, "notes": ["The polarisation is the change from the reference, a non-polar structure halfway to the reversed crystal, on the one branch that the Berry phase follows over 6 points of a path from there to the crystal, which are interpolated and not relaxed. It is the charge that this route carries, and one that moves other atoms, or turns whole molecules, can give another size or the opposite sign.", "The reference was relaxed with its symmetry held, and is given with its own axes, origin and order of sites.", "The shifts of the crystal's sites run from the reference to the crystal, and are measured from the mean of the O atoms.", "The reference is the top of the path. Another route could be easier.", "The ideal field comes from the path's steepest slope of the energy against the polarisation, with the whole crystal turning over at once. Real crystals switch at far lower fields, by moving the walls between domains, if they don't break down first.", "The search went on to far references, which take a large shear, or a shift of over 1.2 Å for some atom or 0.56 Å as a root mean square.", "Of three far references that were found, DFT was given only the two that a learned potential, PET-OMat, chose after relaxing each itself. No value here is the potential's.", "References were sought only in the crystal's primitive cell. An antipolar order that needs a larger cell wasn't tried, and could lie far lower, even below the crystal.", "The remaining notes are on the crystal's structure and ground state.", "In r²SCAN+U, our DFT code puts Mo₂O₃, of which our lists have no measured sample, 0.2 eV per Mo below a mixture of Mo and MoO₂, with the metal at its fitted energy. VASP, whose U acts on other orbitals, puts it 0.1 eV above. So the energy of a reaction in which trivalent Mo changes its valence is unsure by a few tenths of an eV per Mo, which can bear on the energy above the hull.", "The gap in r²SCAN+U may be too narrow, but a U on Mo or W can also open a gap in a crystal that is really a metal.", "r²SCAN+U can choose the wrong magnetic order, or give one to a crystal that really has none."], "structure": {"cell": {"a": 5.306, "c": 13.758}, "sites": [["Y", "3a", 0, 0, 0], ["Cr", "3a", 0, 0, 0.2168], ["Cr", "3a", 0, 0, 0.7237], ["Mo", "3a", 0, 0, 0.5196], ["O", "9b", 0.0521, 0.3461, 0.7934], ["O", "9b", 0.0736, 0.7229, 0.291]], "relaxed_in": "r²SCAN+U (U = 1 eV on Cr and 2.7 eV on Mo)", "starting_structure": "a calculated one from the Alexandria database"}, "values": {"spontaneous_polarisation_μC_per_cm2": 82.8, "switching_barrier_upper_bound_meV_per_atom": 202, "polar_well_depth_upper_bound_meV_per_atom": 202, "ideal_switching_field_upper_bound_MV_per_cm": 53.2, "its_components_along_the_axes_μC_per_cm2": {"c": 82.8}, "quanta_between_branches_μC_per_cm2": {"c": 197}, "shifts_along_the_polarisation_Å": {"Y": 0.57, "Cr1": 0.06, "Cr2": 0.26, "Mo": 0.84, "O1": 0.02, "O2": -0.02}, "reference_band_gap_eV": 1.07, "reference_energy_above_the_crystal_meV_per_atom": 202, "reference_structure": {"space_group": "R32", "cell": {"a": 5.379, "c": 13.142}, "sites": [["Y", "3a", 0, 0, 0], ["Cr", "6c", 0, 0, 0.2539], ["Mo", "3b", 0, 0, 0.5], ["O", "9d", 0.6016, 0, 0], ["O", "9e", 0.3788, 0, 0.5]]}}, "ground_state": {"method": "r²SCAN+U", "program": "our DFT code", "energy_above_hull_meV_per_atom": 78, "magnetic_order": "ferrimagnetic"}, "notes_on_the_results": {"notes": ["The path has a gap at every point that was calculated.", "A far one, in space group P-1, lies 381 meV per atom above the crystal. It gives no polarisation, since the moments change on the way to it."]}, "run_times": {"this_property": ["Our DFT code, r²SCAN+U relaxation (10 atoms, 108 k-points, spin-polarised, 8 steps): 27 s on 4 vCPUs (Intel Xeon).", "Our DFT code, r²SCAN+U relaxation, 6 runs (10 atoms, spin-polarised): from 4 s (81 k-points, 2 steps) to 30 s (100 k-points, 21 steps) on 16 vCPUs, summing to 92 s.", "Our DFT code, r²SCAN+U single point, 2 runs (10 atoms, spin-polarised): 24 s (320 k-points) and 27 s (7×7×7 k-mesh) on 4 vCPUs (Intel Xeon).", "Our DFT code, r²SCAN+U single point, 2 runs (10 atoms, spin-polarised): 24 s (336 k-points) and 33 s (378 k-points) on 16 vCPUs (Intel Xeon).", "Our DFT code, r²SCAN+U single point with band energies, 3 runs (10 atoms, spin-polarised): from 7 s (7×7×7 k-mesh, bands at 68 k-points) to 31 s (336 k-points, bands at 545 k-points) on 16 vCPUs, summing to 60 s.", "Our DFT code, r²SCAN+U single point with band energies, 2 runs (10 atoms, 7×7×7 k-mesh, spin-polarised): 22 s (bands at 7 k-points) and 32 s (bands at 25 k-points) on 4 vCPUs (Intel Xeon).", "Our DFT code, r²SCAN+U single point with Berry-phase polarisation, 6 runs (10 atoms, 7×7×7 k-mesh, spin-polarised): 25 to 37 s each on 4 vCPUs (Intel Xeon), summing to 3.1 min.", "Our DFT code, r²SCAN+U single point with Berry-phase polarisation, 10 runs (10 atoms, 7×7×7 k-mesh, spin-polarised): 14 to 58 s each on 16 vCPUs, summing to 5.0 min.", "The learned potential PET-OMat, screening of polarisation-switching paths (10 atoms, 3 paths): 22 s on 4 vCPUs (AMD EPYC).", "Together these used 2.6 vCPU-hours."]}}